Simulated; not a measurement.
{"formula": "Nb2BeGe", "space_group": "P2_1/m", "property": "optical response and colour of a metal", "method": {"name": "r²SCAN", "program": "dft", "known_error": "In our tests on 21 metals, its reflectance near 633 nm missed the measured one by 4 percentage points in the median, but by 19 to 28 in copper, TiN and AuAl₂, and in an earlier test by 38 in VN."}, "notes": ["The spectrum is that of independent particles, without local fields or spin–orbit coupling. The free electrons' damping isn't calculated, but taken as 0.1 eV. The transitions between bands are smeared by 0.1 eV, and their lifetimes, which would smooth peaks and dips, are left out.", "A reflectance is a flat surface's at normal incidence, and the colour is that of its mirror reflection in daylight. They and ε are means over polarisations. The film is free-standing and has that mean ε, and the sunlight is AM1.5G. The sphere is far smaller than the wavelength, and a value for a range is a mean over photon energy. The dip is the lowest clear local minimum from 390 to 750 nm, and its place is only rough.", "The lowest plasmon is taken as the first energy at which ε₁ rises through zero with an ε₂ under 2, or under 5 if that zero is sharp. The strongest peak of energy loss can lie far higher. Over 8 eV ε₁ often grazes zero, so the plasmon can be many eV wide, and another zero could have counted. Its energy hasn't been tested against measurement."], "values": {"unscreened_plasma_energy_of_free_electrons_eV": 3.56, "least_unscreened_plasma_energy_over_polarisations_eV": 3.12, "polarisation_of_plasmon_and_onset": "in the direction in which the crystal conducts best", "lowest_plasmon_eV": 19.85, "interband_onset_eV": null, "reflectance_percent": {"450 nm": 47, "550 nm": 49, "633 nm": 51, "650 nm": 52}, "permittivity_at_633_nm": {"ε1": 3.2, "ε2": 20}, "dip_in_reflectance": {"wavelength_nm": 390, "reflectance_percent": 46}, "interband_ε2": {"0.5 eV": 52, "0.75 eV": 41, "1 eV": 36, "1.25 eV": 30, "1.5 eV": 25, "2 eV": 20, "3 eV": 15, "5 eV": 8.9}, "colour_CIELAB": {"L*": 76, "a*": 0, "b*": 3, "C*": 3}, "sunlight_absorbed_by_an_opaque_piece_percent": 45, "daylight_through_a_10_nm_film_percent": 24, "width_of_hyperbolic_range_eV": 0.0, "absorption_of_a_small_sphere_in_water_um2_per_um3": {"400 to 700 nm": 13, "700 to 1350 nm": 5.0}, "mean_interband_ε2_from_800_to_2500_nm": 36}, "structure": {"cell": {"a": 5.068, "b": 3.537, "c": 7.003, "beta": 110.36}, "sites": [["Nb", "2e", 0.1883, 0.25, 0.4283], ["Nb", "2e", 0.1992, 0.25, 0.9184], ["Be", "2e", 0.6546, 0.25, 0.2888], ["Ge", "2e", 0.6382, 0.25, 0.7827]], "relaxed_in": "r²SCAN", "starting_structure": "a calculated one from the Open Quantum Materials Database"}, "ground_state": {"method": "r²SCAN", "program": "dft", "energy_above_hull_meV_per_atom": 0, "magnetic_order": "none"}, "notes_on_the_results": {"notes": ["The free electrons' plasma energy is 3.56 eV (3.8 perpendicular to the bc plane, 3.7 along b and 3.1 along c). The plasmon is given for light polarised in the direction in which the crystal conducts best. That polarisation's ε₁ first rises through zero at 0.72 eV, but with an ε₂ of 43 that is too damped to count as a plasmon. The lowest zero that is sharp, or has little loss, is the plasmon at 19.85 eV.", "For light polarised in the direction in which the crystal conducts best, the ε₂ of the transitions between bands is already over 1 at 0.3 eV, the lowest energy that is looked at, so no onset is given. A clear window, in which it stays under 1 just above the plasmon, is looked for only where the plasmon lies under 5 eV.", "The absorption of a small sphere of it in water has no strong, clear peak between 0.5 and 5 eV, but rises to 60 μm² per μm³ by 5 eV. The sphere's plasmon needs ε₁ near −3.5 and a small ε₂.", "From 5.47 eV to 7.44 eV, ε₁ is negative for one polarisation and positive for another, and that is the widest of several such stretches. But to count as hyperbolic it has to be larger in size than ε₂ in both, and no such range is 0.05 eV wide. Within that stretch it comes nearest at 6.79 eV, where ε is −1.2 + 6.2i along b and 1.6 + 8.2i nearly perpendicular to the bc plane."]}, "run_times": {"this_property": ["r²SCAN single point with independent-particle optics (8 atoms, 528 k-points, 264-point k-mesh for the optics, 101 bands, k·p interpolation between the k-points): 90 s on 4 vCPUs (Intel Xeon)."]}}